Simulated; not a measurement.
{"formula": "NbPt3Al2", "space_group": "P4/mmm", "property": "orbital make-up of the electronic states", "method": {"name": "r²SCAN, with Löwdin's projections of the states", "program": "our DFT code", "known_error": "In our tests on 61 crystals, our DFT code and VASP agreed within 0.05 eV on a centre and 1 point on a share nine times in ten, but another choice of orbitals often changes a share by 10 to 60% of itself, and typically moves a centre by 0.1 eV, or by 0.3 for an early metal's d and 0.7 for a metal's p."}, "notes": ["Our DFT code projects the states on free atoms' orbitals, made orthogonal by Löwdin's method, and our own script averages over energy, so counts and shares are approximate.", "A shell's centre is the mean energy of the middle 80% of its filled states, over all its element's atoms, and its marks are the means around their 10% and 90% points. Its count includes its share of the bonds, so a formally empty shell has one too.", "Energies are from the Fermi level, and states are counted down to −12 eV, or −17 for Nb 4d and Al 3p. A shell may have gaps between its marks, so its centre is a mean and needn't be a level. Weight in a distant band can pull a mark far out, and the centre too.", "Densities of states are of both spins, and are converged to about 5%, except beside narrow peaks and in dips. Those at the Fermi level are averaged over about 0.1 eV, so beside a steep edge they take in its tail.", "The rest of the states lies in shells that aren't named, such as most elements' outer s, or in no orbital, as between the atoms. Most metals' empty p shells aren't projected on, so their neighbours' counts and shares take in part of that weight.", "These states are calculated without spin–orbit coupling, which would split Pt 5d."], "caution": "The crystal's structure or ground state is in some doubt; see the notes after the results.", "values": {"filled_shells": {"Nb 4d": {"electrons_per_atom": 4.2, "centre_eV": -2.56, "lower_mark_eV": -5.8, "upper_mark_eV": -0.4}, "Pt 5d": {"electrons_per_atom": 9.0, "centre_eV": -4.58, "lower_mark_eV": -6.7, "upper_mark_eV": -2.5}, "Al 3p": {"electrons_per_atom": 2.2, "centre_eV": -5.45, "lower_mark_eV": -9.3, "upper_mark_eV": -1.4}}, "states_at_the_fermi_level_per_eV_per_atom": 0.46, "mean_states_per_eV_per_atom_in_ranges_from_the_fermi_level": {"−1.5 to 0 eV": 0.39, "−0.3 to 0 eV": 0.41, "0 to 0.3 eV": 0.54, "0 to 1.5 eV": 0.48}, "shares_at_the_fermi_level_percent": {"Pt 5d": 39, "Nb 4d": 39, "Al 3p": 13, "the rest": 9}, "states_at_the_fermi_level_per_eV_per_atom_of_its_element": {"Nb 4d": 1.06, "Pt 5d": 0.36, "Al 3p": 0.18}}, "structure": {"cell": {"a": 2.828, "c": 11.197}, "sites": [["Nb", "1a", 0, 0, 0], ["Pt", "1d", 0.5, 0.5, 0.5], ["Pt", "2h", 0.5, 0.5, 0.1861], ["Al", "2g", 0, 0, 0.3393]], "relaxed_in": "r²SCAN", "starting_structure": "a calculated one from the Alexandria database"}, "ground_state": {"method": "r²SCAN", "program": "our DFT code", "energy_above_hull_meV_per_atom": 70, "magnetic_order": "none"}, "notes_on_the_results": {"notes": ["Within 1.5 eV of the Fermi level the density of states, per eV and atom and averaged over about 0.1 eV, is highest (0.58) at +0.70 eV. Within 1.5 eV of the Fermi level it is lowest (0.28) at the upper end of that range.", "The remaining notes are on the crystal's structure and ground state.", "The crystal's relaxation moved far from the starting structure."]}, "run_times": {"this_property": ["Our DFT code, r²SCAN single point with density of states (6 atoms, 676 k-points, 3,174-point k-mesh for the density of states): 67 s on 4 vCPUs (Intel Xeon)."]}}